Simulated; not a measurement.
{"formula": "LuRhSn", "space_group": "P-62m", "property": "Mössbauer parameters", "of": {"nucleus": "119Sn"}, "method": {"name": "r²SCAN", "program": "dft", "known_error": "In our tests its isomer shifts missed 27 measured ones by 0.12 mm/s on average, and its splittings were typically a quarter off, and too large for tin(II)."}, "notes": ["The parameters are for atoms at rest. Velocities are for the γ ray of 23.87 keV. The splitting has the sign of eQVzz, for the excited level's tabulated quadrupole moment Q of −132 mb (Stone, IAEA, INDC(NDS)-0833, 2021).", "The isomer shift is against CaSnO₃ or SnO₂, from the density at the nucleus by a straight line that is fitted to the measured shifts of 27 sites. How well it ranks similar crystals hasn't been tested.", "Spin–orbit coupling is left out, which can move the gradients at and beside Lu and Sn. In our tests it moved some heavy elements' by next to nothing, and Bi's in Bi₂Se₃ by over half.", "Where the asymmetry is near 1, the signs and Vzz's axis say little."], "caution": "The crystal's structure or ground state is in some doubt; see the notes after the results.", "structure": {"cell": {"a": 7.554, "c": 3.645}, "sites": [["Lu", "3f", 0.4005, 0, 0], ["Rh", "1a", 0, 0, 0], ["Rh", "2d", "1/3", "2/3", 0.5], ["Sn", "3g", 0.7321, 0, 0.5]], "relaxed_in": "r²SCAN", "starting_structure": "a calculated one from the Materials Project"}, "values": {"sites": {"Sn": {"isomer_shift_mm_per_s": 1.65, "quadrupole_splitting_mm_per_s": -0.93, "Vzz_1e21_V_per_m2": 9.83, "asymmetry": 0.97, "Vzz_axis": "along c"}}}, "ground_state": {"method": "r²SCAN", "program": "dft", "energy_above_hull_meV_per_atom": 0, "magnetic_order": "none"}, "notes_on_the_results": {"notes": ["By Löwdin's projections, Sn's valence shell holds 1.28 s and 2.88 p electrons, of which the p orbital along the axis of Vzz holds 0.90 electrons, and the two across it 0.99 each on average. These counts move charge from anions to cations, so they compare only between sites with like neighbours, and to about 0.03 electron. In our tests an imbalance of under 0.2 electron followed the gradient poorly. In a few test crystals an s electron was worth about +3.6 mm/s of shift, and a p electron −0.4.", "The remaining notes are on the crystal's structure and ground state.", "Learned potentials relaxed some other structures of this formula and put them higher, and DFT didn't calculate them, so one may still be lower."]}, "run_times": {"this_property": ["r²SCAN single point with electric field gradients (9 atoms, 2,662 k-points): 40 s on 16 vCPUs (AMD EPYC).", "r²SCAN single point with electric field gradients (9 atoms, 1,458 k-points): 78 s on 4 vCPUs (AMD EPYC).", "r²SCAN single point (9 atoms, 637 k-points): 57 s on 4 vCPUs (AMD EPYC).", "Together these used 20 vCPU-minutes."]}}